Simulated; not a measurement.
{"formula": "NaLiCdTe2", "space_group": "P3m1", "property": "effective masses", "method": {"name": "r²SCAN+rVV10 without spin–orbit coupling or phonons, as the bare bands' conductivity masses, averaged over each edge's carriers at 300 K", "program": "The DFT code and BoltzTraP2 26.3.1", "known_error": "In our tests against HSE06 with spin–orbit coupling, r²SCAN's mean masses were 8% off for the electrons of 12 semiconductors and 13% off for the holes of nine, which were mostly too light."}, "notes": ["A carrier's mass is the harmonic mean over directions.", "The distance to the next band is the least at one k-point, among the states within 0.1 eV of the edge.", "Spin–orbit coupling on its heavy atoms can change the masses markedly.", "Spin–orbit coupling splits a degenerate valence top, and can make the holes' density-of-states mass lighter.", "The remaining notes are on the crystal's structure and ground state.", "The gap in r²SCAN+rVV10 is typically 20 to 30% too narrow, by our tests.", "With spin–orbit coupling a gap in r²SCAN+rVV10 is usually too narrow, so it needn't be nearer the real one than the gap without."], "values": {"electron_mass_mₑ": 0.15, "electron_masses_by_direction_mₑ": {"in the ab plane": 0.14, "along c": 0.21}, "electron_density_of_states_mass_mₑ": 0.15, "effective_density_of_conduction_states_at_300_K_per_cm3": 1.5e+18, "conduction_bottom_at": "Γ", "distance_to_the_next_conduction_band_eV": 2.32, "hole_mass_mₑ": 1.2, "hole_masses_by_direction_mₑ": {"in the ab plane": 1.0, "along c": 2.1}, "hole_density_of_states_mass_mₑ": 2.0, "effective_density_of_valence_states_at_300_K_per_cm3": 7.1e+19, "valence_top_at": "Γ", "distance_to_the_next_valence_band_eV": 0.0}, "structure": {"cell": {"a": 4.604, "c": 7.642}, "sites": [["Na", "1a", 0, 0, 0], ["Li", "1b", "1/3", "2/3", 0.3257], ["Cd", "1c", "2/3", "1/3", 0.586], ["Te", "1b", "1/3", "2/3", 0.7292], ["Te", "1c", "2/3", "1/3", 0.2213]], "relaxed_in": "r²SCAN+rVV10", "starting_structure": "a calculated one, made by putting other elements into a structure from the Materials Project or the Crystallography Open Database and relaxing it with the learned potential PET-OMat"}, "ground_state": {"method": "r²SCAN+rVV10", "program": "dft", "energy_above_hull_meV_per_atom": 0, "magnetic_order": "none"}, "notes_on_the_results": {"notes": ["Two bands meet at the valence top, to within 5 meV."]}, "run_times": {"this_property": ["r²SCAN+rVV10 single point with band energies, 4 runs (5 atoms, 75 k-points): from 11 s (bands at 54 k-points) to 14 s (bands at 172 k-points) on 4 vCPUs (Intel Xeon), summing to 50 s.", "r²SCAN+rVV10 single point with band energies, 2 runs (5 atoms, 75 k-points, bands at 320 k-points): 7 to 9 s each on 16 vCPUs (AMD EPYC).", "BoltzTraP2, band interpolation and Boltzmann transport (5 atoms, 4 bands, 426 irreducible k-points): 19 s on 4 vCPUs (AMD EPYC).", "Together these used 8.9 vCPU-minutes."]}}